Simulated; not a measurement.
{"formula": "Ce2Sb", "space_group": "I4/mmm", "property": "Bader charges", "method": {"name": "r²SCAN+rVV10, with Bader's analysis of the density", "program": "our DFT code", "known_error": "In our tests on over 100 crystals, our DFT code's and VASP's mean charges of an element differed by 0.01 e in the median, and by about 0.3 e at most, in perchlorates, where our DFT code's match a calculation with all the electrons."}, "notes": ["Sites are numbered by element in the order of the structure's list, and are given only where an element's atoms differ by 0.05 e or more.", "A Bader charge is not an oxidation state: in a salt it's usually smaller, and in an alloy it also counts how the atoms share the space.", "Our own script averages the atoms' charges, and gives any maximum of the density on a bond between two like atoms of a non-metal or metalloid to those atoms.", "Electrons between the atoms, as in an electride, count as an atom's unless the density has a maximum there.", "The values leave out spin–orbit coupling.", "The remaining notes are on the crystal's structure and ground state.", "r²SCAN leaves the 4f electron of trivalent Ce at the Fermi level, which can make an insulator a metal. A partly filled 4f shell has several states in r²SCAN, and a calculation can end in one that is up to 0.1 eV per atom above the lowest.", "r²SCAN+rVV10 can give a metal moments that are too large, or that the real one lacks, and can choose the wrong order."], "caution": "The crystal's structure or ground state is in some doubt; see the notes after the results.", "structure": {"cell": {"a": 4.482, "c": 18.111}, "sites": [["Ce", "4c", 0, 0.5, 0], ["Ce", "4e", 0, 0, 0.18], ["Sb", "4e", 0, 0, 0.3637]], "relaxed_in": "r²SCAN+rVV10", "starting_structure": "a measured one from the Crystallography Open Database"}, "values": {"mean_charges_e": {"Ce": 0.88, "Sb": -1.77}, "charges_of_unlike_sites_e": {"Ce1": 0.5, "Ce2": 1.27}, "mean_basin_volumes_Å3": {"Ce": 26.1, "Sb": 38.7}}, "ground_state": {"method": "r²SCAN+rVV10", "program": "our DFT code", "energy_above_hull_meV_per_atom": 0, "magnetic_order": "ferrimagnetic"}, "notes_on_the_results": {"notes": ["The remaining notes are on the crystal's structure and ground state.", "A further run with spin–orbit coupling ended with markedly other moments than the ground state's, which may or may not be the coupling's doing."]}, "run_times": {"this_property": ["Our DFT code, r²SCAN+rVV10 single point with Bader charges (6 atoms, 512 k-points, spin-polarised): 3.0 min on 4 vCPUs (AMD EPYC)."]}}